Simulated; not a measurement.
{"formula": "DyMoO4Cl", "space_group": "C2/m", "property": "point defect", "of": {"defect": "Mg on Dy's site"}, "method": {"name": "r²SCAN supercell at one k-point, searched from several starting structures in PBEsol, corrected for its size, and set against HSE06's band edges", "program": "VASP 6.6.1, with our DFT code for the band edges and the permittivity, and pydefect 0.10.1 for the correction", "known_error": "Twenty-four acceptors' levels were 0.26 eV from measured ones on average, and mostly too deep; formation energies were 0.5 eV off for Schottky and Frenkel pairs, nearly all in halides, and a like calculation of neutral oxygen vacancies was 0.8 eV off."}, "notes": ["Charges from +1 to −1 were calculated, in a supercell of 56 atoms whose images lie 9.9 Å apart. There, at one mean-value k-point, away from Γ, VASP relaxed ten defect structures with PBEsol, and then, with r²SCAN, the best at each charge that the defect held. A relaxation stops, often at its first step in the second functional, once it is predicted to gain under 4 meV more in the first or 8 meV in the second, and that gain is counted. One that runs out of steps may have up to 50 meV left. The size correction (after Kumagai and Oba) uses a static permittivity of 8.2 to 9.9 by axis.", "Aligned by the mean electrostatic potential, HSE06's valence-band top lies 0.52 eV below r²SCAN's, and its conduction-band bottom 0.34 eV above r²SCAN's, whose gap is 2.95 eV with the supercell's settings. The 4f electrons of Dy are held in the core, so any band edge, level or trapping that they would bring is left out. Unless it is said below, a deep level stays put while those edges move, so its depth changes by that edge's shift.", "The competing phases have Dy only as trivalent, so a real phase with another valence could raise the defect's least cost.", "The remaining notes are on the crystal's structure and ground state.", "Dy is calculated as trivalent, with its 4f electrons held in the core, so their moment and levels are left out. Its PAW file is pslibrary's, regenerated with an added f projector that was set by agreement with VASP.", "The gap in r²SCAN is usually too narrow, but the 4f levels that are left out, above all Pr's and Tb's, can really lie inside a wide gap, and make the real one narrower still."], "caution": "Some of these results are doubtful; see the notes after them.", "structure": {"cell": {"a": 10.223, "b": 7.224, "c": 6.82, "beta": 107.25}, "sites": [["Dy", "4i", 0.2229, 0, 0.1105], ["Mo", "4i", 0.3625, 0, 0.7315], ["O", "4i", 0.2953, 0, 0.4654], ["O", "4i", 0.4584, 0, 0.2007], ["O", "8j", 0.1997, 0.3106, 0.1529], ["Cl", "4i", 0.0092, 0, 0.7636]], "relaxed_in": "r²SCAN", "starting_structure": "a calculated one from the Materials Project"}, "values": {"host_band_gap_eV": 3.8, "stable_charges": [1, 0, -1], "transition_levels": [{"charges": "+1/0", "above_valence_band_eV": 0.34, "below_conduction_band_eV": 3.46}, {"charges": "0/-1", "above_valence_band_eV": 1.13, "below_conduction_band_eV": 2.67}], "formation_energy_with_fermi_level_at_valence_band_top_eV": {"+1": 1.85, "0": 2.2, "-1": 3.33}, "formation_energy_with_fermi_level_in_mid_gap_eV": 1.43, "growth_for_these_energies": {"favours_the_defect": "most", "chemical_potentials_from_elements_at_0_K_eV": {"Mg": -4.09, "Dy": -7.22}, "in_equilibrium_with": ["Cl₂ gas at 1000 K and 1 bar", "solid MgMoO₄ from the Materials Project"]}, "unpaired_electrons_outside_4f_shells": {"+1": 0, "0": 1, "-1": 0}, "capture_of_a_carrier": {"charge_before": 0, "captures": "electron", "zero_phonon_line_eV": 2.67, "relaxation_energy_eV": 1.42, "mean_phonon_energy_meV": 35, "huang_rhys_factor": 40.1, "classical_barrier_to_nonradiative_capture_eV": 0.28, "emission_peak_if_radiative_eV": 1.25, "emission_width_at_300_K_eV": 0.68}}, "ground_state": {"method": "r²SCAN", "program": "our DFT code", "energy_above_hull_meV_per_atom": 0, "magnetic_order_without_4f_moments": "none"}, "notes_on_the_results": {"notes": ["At a charge of −1, it has 4 O at 2.07 to 2.28 Å and 2 Cl at 2.63 to 2.66 Å, where Dy had 6 O at 2.28 to 2.56 Å and 2 Cl at 2.70 to 2.75 Å (of which 2 O are now 3.11 Å away), and lies 0.4 Å off the site. At a charge of 0, with one unpaired electron and 92% of the atoms' spin on two Cl, it has 4 O at 1.99 to 2.15 Å and 2 Cl at 2.61 to 2.76 Å, where Dy had 6 O at 2.28 to 2.56 Å and 2 Cl at 2.70 to 2.75 Å (of which 2 O are now 2.98 Å away), and lies 0.4 Å off the site. At a charge of +1, it has 4 O at 1.93 to 2.15 Å and 2 Cl at 2.60 to 2.87 Å, where Dy had 6 O at 2.28 to 2.56 Å and 2 Cl at 2.70 to 2.75 Å (of which 2 O are now 2.95 Å away), and lies 0.6 Å off the site, and one Cl atom has moved 1.0 Å towards the defect's site, and two Cl have formed a bond of 2.01 Å.", "At a charge of 0 the defect can capture an electron from the conduction-band bottom, which frees 2.67 eV. The atoms then move, by 4.8 amu^½ Å in mass-weighted distance, and give 1.42 eV to phonons, so the emission peaks at 1.25 eV. Of that relaxation, 0.32 eV is the correction for the cell's size, mostly for the ions' polarisation beyond it. The motion and its forces are only those within the cell. By the forces that set off that motion, the phonons' mean energy is 35 meV, and so the Huang–Rhys factor is 40. That makes the band 0.53 eV wide at half its height in the cold, and 0.68 eV at 300 K. The two states' parabolas cross 0.28 eV up, which is the classical barrier to capture without light. Any error in HSE06's gap passes into these energies. Stiff modes rule the phonons' mean energy, so the Huang–Rhys factor is a lower bound. The electron is taken from its band's edge, though by this method it first traps itself in this crystal, by 0.74 eV, which would lower the zero-phonon line by as much. In our tests in GaN, this method's emission peaks were 0.15 to 0.9 eV too low.", "Cl₂ and O₂ are taken as no richer than at 1000 K and 1 bar, and all else is at 0 K. With the Fermi level less than 0.47 eV below the conduction-band bottom its energy is below zero, so it would form until it had pushed the Fermi level back.", "The level (+1/0) lies inside r²SCAN's own valence band, and would leave the gap if it moved with that edge to HSE06's. By this method, the last hole at a charge of +1 is bound hardly more deeply, if at all, than one that traps itself in the perfect crystal, which gains 0.85 eV with its self-interaction avoided. So it may belong or pass to the host, and that charge may not be stable. This Mg has no valence electron left to give once the defect's charge is −1, so at +1 the further holes are on the host's atoms. Only the nearest neighbours are listed, so longer bonds may be left out. In such a compound of Mo, HSE06's gap may be too wide as well as too narrow, and the levels' depths err with it. The edges' error also passes into the formation energies of charged states, and of those with a shallow or localised carrier."]}, "run_times": {"this_property": ["Our DFT code, r²SCAN single point (14 atoms, 48 k-points): 18 s on 4 vCPUs (Intel Xeon).", "Our DFT code, HSE06 single point with band energies (14 atoms, 48 k-points, bands at 5 k-points): 2.0 min on 16 vCPUs (Intel Xeon).", "Our DFT code, r²SCAN single point with band energies (14 atoms, 84 k-points, bands at 4 k-points): 22 s on 4 vCPUs (Intel Xeon).", "Our DFT code, r²SCAN DFPT Γ-point phonons, permittivity and Born charges with their ground state (14 atoms, 48 k-points): 9.4 min on 16 vCPUs (Intel Xeon).", "pydefect, finite-size charge corrections, 11 runs: 2 to 3 s each on 4 vCPUs (Intel Xeon), summing to 24 s.", "Its runs, timed or not, include those on the perfect crystal, and any on an element, but not those behind its hull of competing phases."]}}